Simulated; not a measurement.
{"formula": "ScMgZr4", "space_group": "P2_1/m", "property": "relaxed structure and formation energy", "method": {"name": "r²SCAN", "program": "dft", "known_error": "On alloys and other crystals with few anions or none in our tests, it missed measured formation enthalpies by 0.05 eV per atom and volumes by 1.5% on average. Its competing phases and elements may have used any of our builds. Put on one zero, their energies agreed within 0.13 meV per atom in nine of ten, but about one magnetic run in fifty ended in another state."}, "notes": ["A learned potential took the relaxation's first steps, and DFT finished it. No distortion of lower symmetry was looked for, except any that an order of spins or orbitals brings, so the crystal may be unstable against one.", "The hull is built from a list of measured and predicted phases of these elements, in the same method. Most of those were relaxed by a learned potential and then loosely by DFT, which in a few left the potential's cell as it was.", "In our tests the cohesive energies of 22 transition metals missed by 0.4 eV per atom on average, and a compound carries its elements' errors in proportion.", "The states at the Fermi level are averaged over about 0.1 eV.", "A label such as Zr1 counts that element's sites, in the structure's order.", "The formation energy is relative to hcp Sc (ferromagnetic in r²SCAN, unlike the real metal; the moments lower that metal by about 40 meV per Sc atom), hcp Mg and ω-Zr (lower in r²SCAN than its usual form).", "Our list of phases has no other structure of this formula, so none was compared."], "caution": "Some of these results are doubtful; see the notes after them.", "values": {"formation_energy_eV_per_atom": 0.076, "energy_above_hull_meV_per_atom": 108, "cohesive_energy_eV_per_atom": 4.67, "band_gap_eV": 0.0, "states_at_fermi_level_per_eV_per_atom": 1.33, "unenhanced_sommerfeld_coefficient_mJ_per_K2_per_mol_of_atoms": 3.13, "density_g_per_cm3": 5.15, "volume_Å3_per_atom": 23.31, "magnetic_order": "antiferromagnetic", "kind_of_order_is_decided_in_this_method": true, "net_moment_μB_per_formula_unit": 0.0, "dimensions_of_bonding": 3, "is_polar": false, "nearest_neighbours_Å": {"Zr–Zr": 3.04, "Sc–Mg": 3.17, "Sc–Zr": 3.17}, "neighbours": {"Sc": "10 Zr at 3.17 to 3.27 Å and 2 Mg at 3.17 Å [cuboctahedron]", "Mg": "2 Sc at 3.17 Å, 2 Mg at 3.20 Å and 8 Zr (4 at 3.20, 2 at 3.24 and 2 at 3.34 Å) [cuboctahedron]", "Zr1": "7 Zr at 3.20 to 3.26 Å, 4 Mg (2 at 3.20 and 2 at 3.24 Å) and 1 Sc at 3.27 Å [cuboctahedron]", "Zr2": "7 Zr at 3.13 to 3.27 Å, 3 Sc at 3.20 Å and 2 Mg at 3.20 Å [cuboctahedron]", "Zr3": "8 Zr at 3.04 to 3.27 Å, 3 Sc (1 at 3.17, 1 at 3.18 and 1 at 3.26 Å) and 1 Mg at 3.34 Å [cuboctahedron]"}, "lowest_mixture_of_other_formulas": [{"formula": "ScZr8", "space_group": "P6/mmm", "share_of_atoms": 0.652, "formation_energy_eV_per_atom": -0.02, "structure_is_by_analogy": true}, {"formula": "ScMg2Zr", "space_group": "P4mm", "share_of_atoms": 0.319, "formation_energy_eV_per_atom": -0.057, "structure_is_from": "Alexandria"}, {"formula": "Sc2MgZr", "space_group": "P4/mmm", "share_of_atoms": 0.029, "formation_energy_eV_per_atom": -0.032, "structure_is_from": "OQMD"}], "energy_above_that_mixture_meV_per_atom": 108}, "structure": {"cell": {"a": 5.591, "b": 6.393, "c": 7.828, "beta": 91.3}, "sites": [["Sc", "2e", 0.1617, 0.25, 0.3324], ["Mg", "2a", 0, 0, 0], ["Zr", "2e", 0.5041, 0.25, 0.9991], ["Zr", "2e", 0.8367, 0.25, 0.6631], ["Zr", "4f", 0.3469, 0.5008, 0.6583]], "relaxed_in": "r²SCAN", "before_relaxation": {"source": "a calculated one from the Alexandria database", "space_group": "P2_1/m", "cell": {"a": 5.617, "b": 6.347, "c": 7.786, "beta": 90.68}, "sites": [["Sc", "2e", 0.1643, 0.25, 0.3318], ["Mg", "2a", 0, 0, 0], ["Zr", "2e", 0.5045, 0.25, 0.9983], ["Zr", "2e", 0.8367, 0.25, 0.6629], ["Zr", "4f", 0.3411, 0.5006, 0.6597]]}}, "notes_on_the_results": {"notes": ["DFT often gives a metal weak moments that the real one lacks, so this one's may not be real."]}, "run_times": {"relaxation_and_ground_state": ["The learned potential PET-MAD, first guess at the structure, which DFT may not use (12 atoms): 11 s on 4 vCPUs (AMD EPYC).", "r²SCAN single point, 5 runs (12 atoms): from 13 s (120 k-points, light settings) to 45 s (36 k-points, spin-polarised) on 4 vCPUs (AMD EPYC), summing to 1.9 min.", "r²SCAN single point, 15 runs: from 12 s (12 atoms, 120 k-points, spin-polarised, light settings) to 1.9 min (24 atoms, 168 k-points, spin-polarised) on 16 vCPUs, summing to 9.8 min.", "r²SCAN relaxation, 2 runs (12 atoms, 144 k-points, spin-polarised, 7 steps): 37 to 77 s each on 16 vCPUs (AMD EPYC).", "r²SCAN single point with band energies (24 atoms, 168 k-points, bands at 226 k-points, spin-polarised): 3.0 min on 16 vCPUs (AMD EPYC).", "Together these used 4.0 vCPU-hours."]}}